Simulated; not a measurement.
{"fragment": "Ni(CH2CHCH2)2", "formula": "NiC6H10", "covered_by": "SiCl*, 9 in the cell, or 8.6 a nm²", "face": "δ-Ni₂Si(100)", "about": "Part of a network of reactions for the thermal atomic layer deposition of Ni2Si on itself. The slab was cut from the crystal at rev-vdW-DF2's lattice (a = 5.016, b = 3.715, c = 7.040 Å), and is 6.9 Å thick, with its lowest 44% of atoms held and Ni outermost. In rev-vdW-DF2 it had the lowest surface energy, by only 1 to 3%, of 57 endings of 9 low-index faces that aren't polar, each in its smallest cell, at chemical potentials midway between those of the film's equilibria with its two neighbouring solids. In rev-vdW-DF2's tests of this slab with Cl, CO and an adatom, a finer k-mesh than the energies' moved an energy of adsorption by up to 0.007 eV (0.5%), a wider cell (where the site was the same) by 0.009 eV (0.7%), and more held layers by 0.07 eV (5.0%), where the percentages are of those energies' mean size. The film is taken to be this form of the crystal, though it may grow in another, or be amorphous.", "method": "Plane-wave PAW DFT in our DFT code. rev-vdW-DF2 made the structures and vibrations, from starts that learned potentials proposed, and r²SCAN+rVV10, optB88-vdW and RPBE are single points on those structures. optB88-vdW is close kin to rev-vdW-DF2, so their agreement shows little. RPBE has no dispersion, so it binds large fragments too weakly, to the slab and to each other. A star marks what is adsorbed. Energies are electronic, with no zero-point energy unless they say so. PET-MAD ran with D3 dispersion. The slab is Ni48Si24, with its lowest 32 atoms held, in a cell of 1.05 nm² by 27.5 Å, with a dipole correction. Its k-mesh is 2×2 shifted for structures and 3×3 for energies, which are extrapolated from a Gaussian smearing of 0.2 eV. Each energy had a search for lower electronic states. rev-vdW-DF2's also tested for a magnet, and the other methods have spin only where it found one. In a bond or a structure the slab's atoms are marked (s) and the layer's (l), and z is from the slab's highest atom under the layer alone. Atoms count as bonded within 1.22 times the sum of their covalent radii plus 0.1 Å, and hollows of different stacking aren't told apart. Wavenumbers are with the slab held still, so by the reduced mass the stretch of a bond to one of its atoms is too low, by up to about half where that atom is much the lighter. The layer is held still too, so the stretch of a heavy atom's bond to one of its light atoms can be several times too low. The layer's copies are spectators, and whatever the equation names is added to them. Every structure has that same count, which stay whole on the slab but are arranged anew, and its energy is taken against the layer alone, as its own search arranged it, which needn't be the lowest way. What is added can squeeze the spectators into the rest of a small cell, which can cost more than on a wide face at this coverage. Only a metal atom that is added, bare or in a complex, may bond to spectators, and not if one of its ligands is their like. Any other bond to one counts as another species, and so as another step. Whether such a layer would form, or last at a process's temperature, isn't tested here.", "the_layer_alone_in_rev-vdW-DF2": {"copies_by_their_bonds": {"Si to 2 Ni": 5, "Si to 3 Ni": 2, "Si to 3 Ni and 1 Si": 1, "Si to 4 Ni and 3 Si": 1}, "contacts_of_bonding_length_between_copies": {"Cl–Si": 1, "Si–Si": 6}}, "known_errors": ["Against 9 binding energies of H, O and small molecules on Ru, Rh and Ir, derived from measurements, the mean absolute error was 0.33 eV (29% of the mean size) in rev-vdW-DF2, 0.49 (43%) in r²SCAN+rVV10, 0.33 (29%) in optB88-vdW and 0.29 (25%) in RPBE. In rev-vdW-DF2, all of them were too strong. RPBE's error is mostly that of NH₃ and two alkanes, which it binds too weakly or not at all. In rev-vdW-DF2, 7 differences between them of over 0.2 eV (0.61 on average) were 25% off, and 100% had the right sign. So rev-vdW-DF2 missed our pass mark (0.2 eV and 25%, with differences under 50% off and 85% right in sign). Trends between faces are barely tested. No measured case had a halogen, a precursor or a large ligand, or was on Mo or a compound.", "In all 26 whole reactions that were checked against tabulated enthalpies (of metal halides, carbonyls and RuO₄), all four methods put the way from the gaseous precursor to the film too far uphill, by a mean 1.6 to 1.9 eV a molecule (47% to 57% of the mean size). Their spread doesn't show this error, and how it's shared among the steps is unknown.", "That check is of clean faces. Among spectators only two values were checked, water's binding among O on Ru and CO's barrier to burning among O on Rh (with 0.44 of a layer, against the measured 0.5), and the mean absolute error was 0.18 eV (20% of the mean size) in rev-vdW-DF2, 0.33 (37%) in r²SCAN+rVV10, 0.18 (21%) in optB88-vdW and 0.27 (30%) in RPBE. These are too few for a pass.", "A lower arrangement may exist. A fragment that is no step's reactant has seldom had such a start.", "Of 161 random states and tops on covered faces, a search twice as long from another seed found one lower by over 0.1 eV for 29 (18%), by 1.12 eV at most, and only a higher one for 25. It found one for 1 of the 2 that had none.", "In 14 random cases with no spin in the narrower cells, VASP's r²SCAN+rVV10 gave the saddles' heights over their two ends within 0.008 eV of this program's on average (1.0% of their mean size), and 0.04 eV at worst."], "search": "The learned potential PET-MAD relaxed 56 starts, and then 32 changes to the lowest. The starts brought the free molecule down onto the layer or into a hole in it, or took its poses from the clean face, so a lower form may lie behind a barrier. Some were set aside, as a spectator broke up (27 starts); a spectator rose out of contact with the slab (7 starts); it bonded to a spectator (1 start). Another learned potential relaxed the lowest again. DFT relaxed 5 of the proposed structures.", "reaction": "Ni(CH2CHCH2)2(g) → Ni(CH2CHCH2)2*", "its_energy_eV": {"covered": {"rev-vdW-DF2": -0.48, "r²SCAN+rVV10": -0.53, "optB88-vdW": -0.67, "RPBE": 0.18, "range": "0.85 eV, 183% of their mean size (0.19 eV without RPBE)", "signs": "differ, but only by RPBE's"}, "clean": {"rev-vdW-DF2": -3.05, "r²SCAN+rVV10": -3.36, "optB88-vdW": -2.93, "RPBE": -1.37}}, "rise_from_the_clean_face_eV": {"rev-vdW-DF2": 2.56, "r²SCAN+rVV10": 2.83, "optB88-vdW": 2.26, "RPBE": 1.55, "range": "1.28 eV, 56% of their mean size (0.57 eV without RPBE)", "signs": "agree"}, "in_rev-vdW-DF2": {"bonded": "it lies clear of the slab", "bonded_on_the_clean_face": "Ni to 3 Ni and 2 Si; C to 1 Ni (×4); C to 2 Ni; H to 1 Ni", "bonds_to_the_slab_Å": "none, and the nearest contact is 4.80 Å", "own_bonds_Å": {"Ni1–C2": 2.02, "Ni1–C5": 1.97, "C2–C5": 1.41, "Ni1–C7": 2.01, "C5–C7": 1.41, "Ni1–C10": 2.02, "Ni1–C13": 1.97, "C10–C13": 1.41, "Ni1–C15": 2.02, "C13–C15": 1.41}, "bader_charge_e": 0.15, "bader_charges_e": {"Ni1": 0.56, "C2": -0.14, "C5": -0.08, "C7": -0.15, "C10": -0.15, "C13": -0.08, "C15": -0.15}, "work_function_eV": {"the_layer_alone": 5.38, "with_it": 4.78}, "moment_of_the_cell_μB": 0.15, "wavenumbers_cm-1": "31 37 50 53 71 75 122 135 150 323 371 379 389 404 456 480 494 665 701 748 760 841 876 882 893 896 897 973 993 1005 1009 1205 1207 1210 1213 1378 1381 1450 1451 1482 1489 3011 3015 3023 3025 3029 3049 3109 3111 3115 3117", "to_the_nearest_spectators_Å": ["H9–Cl(l) 2.78", "H9–Cl(l) 2.89", "H14–Cl(l) 2.91"], "structure_Å": "Ni1 0.00 0.00 6.16; C2 1.42 -1.42 5.99; H3 1.47 -1.52 4.90; H4 2.39 -1.37 6.50; C5 0.29 -1.87 6.71; H6 0.38 -2.04 7.79; C7 -1.01 -1.74 6.16; H8 -1.88 -1.92 6.80; H9 -1.19 -1.87 5.09; C10 -1.41 1.43 6.33; H11 -1.48 1.50 7.42; H12 -2.37 1.38 5.80; C13 -0.27 1.89 5.65; H14 -0.34 2.07 4.57; C15 1.02 1.74 6.21; H16 1.90 1.92 5.59; H17 1.17 1.84 7.29; Cl(l) -0.04 -3.40 3.08; Cl(l) -2.90 -0.67 3.09; Cl(l) -2.30 2.62 2.49"}, "notes": ["Ni(CH2CHCH2)2* is bound differently on the clean face (Ni to 3 Ni and 2 Si; C to 1 Ni (×4); C to 2 Ni; H to 1 Ni), so the two faces' values are of unlike states."], "run_times": ["a search for a fragment's layers with the learned potential PET-MAD (100 atoms): 3,895 s on 16 vCPUs (AMD EPYC).", "anneals by molecular dynamics, and relaxations with a learned potential, and not DFT (90 atoms): 187 s on one shared H100.", "relaxations with a learned potential, and not DFT, 2 runs (90 to 107 atoms): 1 to 2 s each on one shared H100.", "rev-vdW-DF2 relaxation of a slab in our DFT code, 9 runs (90 to 107 atoms): 80 to 1,474 s each on 16 vCPUs (AMD EPYC, Intel Xeon).", "rev-vdW-DF2 single point on a slab in our DFT code, with a search for lower electronic states, 3 runs (90 atoms): 25 to 1,056 s each on 16 vCPUs (AMD EPYC, Intel Xeon).", "a search for a fragment's poses with the learned potential PET-MAD (89 atoms): 1,311 s on 16 vCPUs (AMD EPYC).", "a search for a fragment's poses among spectators with the learned potential PET-MAD (107 atoms): 735 s on 16 vCPUs (Intel Xeon).", "a search for spectators' places around a held fragment with the learned potential PET-MAD (107 atoms): 209 s on 16 vCPUs (AMD EPYC).", "r²SCAN+rVV10 single point on a slab in our DFT code, with a search for lower electronic states (90 atoms): 151 s on 16 vCPUs (AMD EPYC).", "optB88-vdW single point on a slab in our DFT code, with a search for lower electronic states (90 atoms): 48 s on 16 vCPUs (AMD EPYC).", "RPBE single point on a slab in our DFT code, with a search for lower electronic states (90 atoms): 263 s on 16 vCPUs (Intel Xeon).", "rev-vdW-DF2 single point on a slab in our DFT code, with a search for lower electronic states (107 atoms): 284 s on 32 vCPUs (AMD EPYC).", "rev-vdW-DF2 force constants of an adsorbate by finite differences in our DFT code, 3 runs (107 atoms): 1,080 to 1,601 s each on 16 vCPUs (AMD EPYC, Intel Xeon).", "r²SCAN+rVV10 single point on a slab in our DFT code, with a search for lower electronic states (107 atoms): 584 s on 32 vCPUs (AMD EPYC).", "optB88-vdW single point on a slab in our DFT code, with a search for lower electronic states (107 atoms): 299 s on 32 vCPUs (Intel Xeon).", "RPBE single point on a slab in our DFT code, with a search for lower electronic states (107 atoms): 327 s on 32 vCPUs (Intel Xeon)."]}